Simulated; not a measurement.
{"formula": "TlBr", "space_group": "Cmcm", "property": "relaxed structure and formation energy", "method": {"name": "r²SCAN+rVV10", "program": "our DFT code", "known_error": "On layered crystals in our tests, it missed measured formation enthalpies by 0.08 eV per atom and volumes by 1.9% on average. Its competing phases and elements may have used any of our builds. Put on one zero, their energies agreed within 0.13 meV per atom in nine of ten, but about one magnetic run in fifty ended in another state."}, "notes": ["A learned potential took the relaxation's first steps, and DFT finished it. No distortion of lower symmetry was looked for, except any that an order of spins or orbitals brings, so the crystal may be unstable against one.", "The values with spin–orbit coupling rest on a further run, with no atom moved. All the others leave it out. In our tests on six compounds, our DFT code and VASP differed by 0.01 eV per atom on average in the coupling's effect on the formation energy.", "The hull is built from a list of measured and predicted phases of these elements, in the same method. Most of those were relaxed by a learned potential and then loosely by DFT, which in a few left the potential's cell as it was.", "Without spin–orbit coupling, which lowers free atoms of Tl, Pb, Bi and Po, the cohesive energy is too high.", "The formation energy is relative to hcp Tl and solid Br₂.", "A real form can lie above another if it is made at high pressure or temperature. DFT can also misrank two forms, as r²SCAN puts rutile above anatase, and hcp Co above bcc.", "Without spin–orbit coupling, the gap in r²SCAN+rVV10 of a halide of Tl or Pb is typically about 10% too narrow.", "With spin–orbit coupling a gap in r²SCAN+rVV10 is usually too narrow, so it needn't be nearer the real one than the gap without."], "values": {"formation_energy_eV_per_atom": -0.945, "energy_above_hull_meV_per_atom": 9, "cohesive_energy_eV_per_atom": 2.86, "band_gap_eV": 2.37, "gap_is_direct": false, "least_direct_gap_eV": 2.39, "density_g_per_cm3": 7.22, "volume_Å3_per_atom": 32.68, "magnetic_order": "none", "formation_energy_with_spin_orbit_eV_per_atom": -0.862, "band_gap_with_spin_orbit_eV": 2.08, "least_direct_gap_with_spin_orbit_eV": 2.17, "dimensions_of_bonding": 2, "is_polar": false, "nearest_neighbours_Å": {"Tl–Br": 3.11}, "neighbours": {"Tl": "7 Br (1 at 3.11, 4 at 3.31 and 2 at 3.69 Å) and 2 Tl at 3.63 Å", "Br": "7 Tl (1 at 3.11, 4 at 3.31 and 2 at 3.69 Å)"}, "lowest_mixture_of_other_formulas": [{"formula": "Tl5Br6", "space_group": "C2/m", "share_of_atoms": 0.917, "formation_energy_eV_per_atom": -0.818, "structure_is_from": "Alexandria"}, {"formula": "Tl", "share_of_atoms": 0.083}], "energy_above_that_mixture_meV_per_atom": -195}, "measured": ["Measured on TlBr (CsCl type, Pm-3m): band gap 2.68 eV (indirect).", "Measured on TlBr (Pm-3m): band gap 2.68 eV.", "Measured on TlBr (Pm-3m): cohesive energy 2.4 eV per atom.", "Measured on TlBr (Pm-3m): density 7.54 g/cm³ (single crystal, 240 K).", "Measured on TlBr (CsCl type, Pm-3m): density 7.453 g/cm³ (powder, 301 K, X-ray diffraction).", "Measured on TlBr (B2, Pm-3m): density 7.557 g/cm³.", "Measured on TlBr (Pm-3m): formation enthalpy -173.2 kJ/mol (298.15 K).", "Measured on TlBr (Pm-3m): smallest direct gap 3.05 eV (optical).", "Measured on TlBr (Pm-3m): smallest direct gap 3.02 eV.", "Measured on TlBr (Pm-3m): volume 31.52 Å³/atom (diffraction)."], "structure": {"cell": {"a": 4.31, "b": 12.223, "c": 4.963}, "sites": [["Tl", "4c", 0, 0.1081, 0.25], ["Br", "4c", 0, 0.3628, 0.25]], "relaxed_in": "r²SCAN+rVV10", "before_relaxation": {"source": "a calculated one from the Materials Project", "space_group": "Cmcm", "cell": {"a": 4.42, "b": 12.445, "c": 4.972}, "sites": [["Tl", "4c", 0, 0.1111, 0.25], ["Br", "4c", 0, 0.3633, 0.25]]}}, "notes_on_the_results": {"notes": ["Through its 7 Br, Tl shares faces with 4 Tl, edges with 10 Tl, and corners with 8 Tl.", "The strongest bonds, judged by their lengths, form layers, and the shortest contact between those is Tl–Tl at 3.63 Å.", "The crystal lies 9 meV per atom above another structure of this formula, a measured one (COD 9008825) in space group Pm-3m. That structure has a formation energy of −0.954 eV per atom and 30.7 Å³ per atom, and is listed with 2 atoms in its primitive cell. On its own mesh of k-points, that structure's gap is 2.5 eV in r²SCAN+rVV10.", "The relaxed crystal is itself among the listed phases, one from the Materials Project, and the Materials Project or the COD lists a sample in its space group.", "No moments survive from a start with parallel spins.", "The band gap is indirect, from a point near k = (0, 1, 0.4) to a point near k = (0.44, 0, 0). The least direct gap lies at a point near k = (0, 1, 0.4). Here k is in the reciprocal axes of the conventional cell."]}, "run_times": {"relaxation_and_ground_state": ["Our DFT code, r²SCAN+rVV10 single point, 2 runs (4 atoms): 6 s (48 k-points) and 10 s (72 k-points, spin-polarised) on 4 vCPUs (AMD EPYC).", "Our DFT code, r²SCAN+rVV10 relaxation, 2 runs (4 atoms): 11 s (72 k-points, 7 steps) and 12 s (270 k-points, 4 steps) on 4 vCPUs (AMD EPYC).", "Our DFT code, r²SCAN+rVV10 single point with band energies, 3 runs (4 atoms, 72 k-points): from 8 s (bands at 8 k-points) to 9 s (bands at 25 k-points) on 4 vCPUs (AMD EPYC), summing to 26 s.", "Our DFT code, r²SCAN+rVV10+SOC single point with band energies (4 atoms, 48 k-points, bands at 12 k-points): 9 s on 4 vCPUs (AMD EPYC).", "Our DFT code, r²SCAN+rVV10+SOC single point with band energies (4 atoms, 48 k-points, with a search for the band edges over many further k-points): 5 s on 16 vCPUs (AMD EPYC).", "Together these used 6.3 vCPU-minutes."]}}